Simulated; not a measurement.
{"formula": "Mo2TeSeS2", "space_group": "P3m1", "property": "plasma frequency and Fermi velocity", "method": {"name": "r²SCAN+rVV10", "program": "The DFT code and BoltzTraP2 26.3.1", "known_error": "In our tests on 28 metals, its plasma frequencies missed the measured ones by 13% in the median and were mostly too high, most of all in the magnets Fe and FeSn, at 1.7 and 2.6 times the measured."}, "notes": ["BoltzTraP2 interpolated the bands from 305 irreducible k-points. The sums over the Fermi surface are at 300 K, without spin–orbit coupling. The plasma frequency is Drude's, unscreened. All electrons are taken to have one mean free path λ, which isn't calculated. Correlations that make electrons heavier are left out."], "caution": "Some of these results are doubtful; see the notes after them.", "values": {"plasma_frequency_eV": 0.54, "rms_fermi_velocity_1e5_m_per_s": 1.79, "resistivity_times_mean_free_path_1e-16_ohm_m2": 333, "lowest_plasma_frequency_eV": 0.0, "highest_plasma_frequency_eV": 0.66, "resistivity_times_mean_free_path_along_best_axis_1e-16_ohm_m2": 222, "resistivity_times_mean_free_path_along_worst_axis_1e-16_ohm_m2": null}, "structure": {"cell": {"a": 3.289, "c": 26.134}, "sites": [["Mo", "1a", 0, 0, 0], ["Mo", "1a", 0, 0, 0.4768], ["Mo", "1b", "1/3", "2/3", 0.2343], ["Mo", "1b", "1/3", "2/3", 0.743], ["Te", "1a", 0, 0, 0.6704], ["Te", "1a", 0, 0, 0.8157], ["Se", "1b", "1/3", "2/3", 0.4132], ["Se", "1b", "1/3", "2/3", 0.5404], ["S", "1a", 0, 0, 0.1762], ["S", "1a", 0, 0, 0.2925], ["S", "1b", "1/3", "2/3", 0.0581], ["S", "1b", "1/3", "2/3", 0.9418]], "relaxed_in": "r²SCAN+rVV10", "starting_structure": "a calculated one from the Alexandria database"}, "ground_state": {"method": "r²SCAN+rVV10", "program": "dft", "energy_above_hull_meV_per_atom": 56, "magnetic_order": "none"}, "notes_on_the_results": {"notes": ["The plasma frequency is 0.66 eV in the ab plane and 0.00 along c, with a root mean square of 0.54. On their own k-mesh, these sums have 0.071 states per eV and atom at the Fermi level.", "The resistivity times λ is 222 × 10⁻¹⁶ Ω m² in the ab plane and over 100000 along c, with a harmonic mean of 333. A product of over 999 isn't given as a value, since it is only rough, and the k-mesh's noise can make it far too low.", "A plasma frequency under 0.2 eV may be mostly the k-mesh's noise.", "In this method it has few carriers, whose number rests on a slight overlap of the bands, so these figures are only rough.", "The remaining notes are on the crystal's structure and ground state.", "The ground state's bands, in r²SCAN+rVV10, touch or overlap only slightly, and that functional can close a real gap."]}, "run_times": {"this_property": ["r²SCAN+rVV10 single point with band energies, 5 runs (12 atoms, 225 k-points): from 17 s (bands at 48 k-points) to 47 s (bands at 320 k-points) on 16 vCPUs (AMD EPYC), summing to 2.7 min.", "BoltzTraP2, band interpolation and Boltzmann transport, 3 runs (12 atoms, 3 bands): from 3 s (48 irreducible k-points) to 4 s (305 irreducible k-points) on 4 vCPUs (AMD EPYC), summing to 10 s.", "Together these used 44 vCPU-minutes."]}}